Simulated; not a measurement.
{"formula": "PuGa2", "space_group": "P6/mmm", "property": "surface energy and work function", "of": {"face": "(1 0 -1 1)", "termination": "Ga, with Pu at 0.43 Å beneath it as cut"}, "method": {"name": "r²SCAN on a slab", "program": "dft", "known_error": "In our r²SCAN tests on four faces of Fe and Ni, work functions were 0.25 to 1.0 eV too low, and Fe's mean surface energy matched measurement; other magnets' are untested."}, "notes": ["The slab was started in the crystal's magnetic order, and no other was tried at the face.", "Its f electrons can settle in other orbitals than the crystal's, which isn't checked directly. In our tests that moved a metal's surface energy by about 0.1 J/m², and made an oxide's far too high.", "The surface stress is rough: in our test on one face of a metal, it went from 0.8 to 1.9 N/m with the mesh and the thickness.", "The moments are sizes, for each element's outermost atoms, however deep those lie. Each is within a sphere whose radius is about 0.4 of its atom's shortest bond, so a change in that bond at the face changes the value by that alone.", "The cut breaks 25.5 Pu–Ga (3.13 Å), 4.2 Ga–Ga (2.61 Å) and 4.2 Pu–Pu (3.44 Å) bonds per nm², for the two new faces together.", "The slab is bare and stoichiometric. A learned potential (PET-OMat) chose its cut and starting positions, from which r²SCAN relaxed it, with its middle held. A reconstruction may have been missed, and no other thickness was tried.", "The values leave out spin–orbit coupling.", "The remaining notes are on the crystal's structure and ground state.", "A partly filled 5f shell has several states in r²SCAN, and a calculation can end in one that is up to 0.1 eV per atom above the lowest, with another gap and another ranking of the magnetic orders. In our tests, r²SCAN's volumes for metals with moments on plutonium ran from 6% too small to 10% too large.", "The ground state's moments on plutonium are the spins alone, without the orbital moments that spin–orbit coupling brings. The real moments on plutonium, and their order, may be quite different, and in many such metals they vanish.", "DFT can miss strong correlation in the 5f bands of plutonium, so the real states at the Fermi level may be quite different.", "r²SCAN can give a metal moments that are too large, or that the real one lacks, and can choose the wrong order."], "caution": "The crystal's structure or ground state is in some doubt; see the notes after the results.", "values": {"surface_energy_J_per_m2": 0.97, "work_function_eV": 3.56, "tensile_surface_stress_averaged_over_directions_N_per_m": 1.0, "outer_atoms_move_out_from_slab_middle_A": {"Ga": -0.15}, "moment_within_spheres_of_topmost_atoms_μB": {"Pu": 5.14}, "their_moment_within_spheres_in_the_crystal_μB": {"Pu": 5.16}}, "structure": {"cell": {"a": 4.521, "c": 3.441}, "sites": [["Pu", "1a", 0, 0, 0], ["Ga", "2d", "1/3", "2/3", 0.5]], "relaxed_in": "r²SCAN", "starting_structure": "a calculated one from the Materials Project", "slab": {"atoms": 15, "thickness_A": 12.9, "surface_cell": {"a": 4.52, "b": 5.68, "gamma": 66.6}}}, "ground_state": {"method": "r²SCAN", "program": "dft", "energy_above_hull_meV_per_atom": 0, "magnetic_order": "ferromagnetic", "kind_of_order_is_decided_in_this_method": false}, "notes_on_the_results": {"notes": ["The remaining notes are on the crystal's structure and ground state.", "The magnetic order is undecided, since the lowest states are too close to rank with confidence.", "Spin–orbit coupling takes the ground state's density of states at the Fermi level from 0.75 to 0.94 per eV per atom. So large a change may come from a sharp peak, and is then unreliable."]}, "run_times": {"this_property": ["The learned potential PET-OMat, first guess at the structure, which DFT may not use (3 atoms): 12 s on 4 vCPUs (AMD EPYC).", "The learned potential PET-OMat, screening and relaxations of candidate slabs, 3 runs (at most 96 atoms): from 22 s (1 face) to 1.7 min (12 faces) on 16 vCPUs (AMD EPYC), summing to 2.5 min.", "r²SCAN relaxation in a fixed cell, 4 runs (spin-polarised, cell with vacuum): from 93 s (12 atoms, 88 k-points, 4 steps) to 9.2 min (24 atoms, 44 k-points, 4 steps) on 16 vCPUs (AMD EPYC), summing to 18 min.", "r²SCAN single point, 2 runs (spin-polarised): 4.2 min (6 atoms, 1,632 k-points) and 7.6 min (15 atoms, 144 k-points, cell with vacuum) on 32 vCPUs (AMD EPYC).", "r²SCAN single point, 4 runs (spin-polarised): from 2.1 min (12 atoms, 192 k-points, cell with vacuum) to 7.8 min (24 atoms, 96 k-points, cell with vacuum) on 16 vCPUs (AMD EPYC), summing to 17 min.", "r²SCAN single point, 2 runs (spin-polarised): 47 s (3 atoms, 2,736 k-points) and 5.1 min (12 atoms, 144 k-points, cell with vacuum) on 4 vCPUs (AMD EPYC).", "Together these used 17 vCPU-hours.", "These runs were for 4 cuts of its faces together."]}}